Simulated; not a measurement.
{"formula": "C14H9IN4O2", "space_group": "P2_1", "property": "band gap", "method": {"name": "HSE06, without phonons or spin–orbit coupling, but for the values that name the coupling", "program": "dft", "known_error": ""}, "notes": ["The change that spin–orbit coupling makes to the gap is from HSE06 made self-consistent with it.", "Coordinates of k are in the reciprocal axes of the conventional cell."], "values": {"band_gap_eV": 2.64, "gap_type": "indirect, but nearly direct", "valence_top_at": "zone-boundary point k = (0.5, 0, −0.5)", "conduction_bottom_at": "zone-boundary point k = (0.5, 0, 0)", "least_direct_gap_eV": 2.66, "least_direct_gap_at": "zone-boundary point k = (0.5, 0, −0.5)", "band_gap_with_spin_orbit_eV": 2.6, "least_direct_gap_with_spin_orbit_eV": 2.62}, "structure": {"cell": {"a": 5.457, "b": 10.958, "c": 11.005, "beta": 95.35}, "sites": [["C", "2a", -0.0034, 0, 0.0172], ["C", "2a", 0.0283, 0.6758, 0.4817], ["C", "2a", 0.0542, 0.4499, 0.0982], ["C", "2a", 0.0387, 0.304, 0.696], ["C", "2a", 0.0905, 0.7112, 0.3676], ["C", "2a", 0.0801, 0.1628, 0.2498], ["C", "2a", 0.0965, 0.9776, 0.8106], ["C", "2a", 0.1562, 0.2368, 0.4643], ["C", "2a", 0.1935, 0.0809, 0.0438], ["C", "2a", 0.2271, 0.3642, 0.6447], ["C", "2a", 0.2434, 0.1265, 0.1684], ["C", "2a", 0.2804, 0.3324, 0.5278], ["C", "2a", 0.2866, 0.061, 0.8331], ["C", "2a", 0.3308, 0.1144, 0.9475], ["H", "2a", -0.0082, 0.329, 0.7861], ["H", "2a", 0.0636, 0.9373, 0.7206], ["H", "2a", 0.1183, 0.6701, 0.7585], ["H", "2a", 0.12, 0.4779, 0.9112], ["H", "2a", 0.119, 0.5998, 0.5298], ["H", "2a", 0.2099, 0.3891, 0.1161], ["H", "2a", 0.236, 0.6636, 0.3265], ["H", "2a", 0.3293, 0.4377, 0.6919], ["H", "2a", 0.3972, 0.0856, 0.7603], ["O", "2a", 0.3665, 0.9483, 0.4654], ["O", "2a", 0.4058, 0.4362, 0.3627], ["N", "2a", 0.225, 0.1956, 0.351], ["N", "2a", 0.4552, 0.4098, 0.4705], ["N", "2a", 0.4655, 0.1785, 0.3351], ["N", "2a", 0.4758, 0.137, 0.2255], ["I", "2a", 0.4125, 0.7584, 0.0374]], "relaxed_in": "r²SCAN+rVV10", "starting_structure": "a measured one from the Crystallography Open Database"}, "ground_state": {"method": "r²SCAN+rVV10", "program": "dft", "energy_above_hull_meV_per_atom": 423, "band_gap_eV": 1.85, "band_gap_with_spin_orbit_eV": 1.81, "magnetic_order": "none"}, "notes_on_the_results": {"notes": ["At their nearest, the two edges' k-points lie 0.29 Å⁻¹ apart.", "The remaining notes are on the crystal's structure and ground state.", "Its volume ends 6% smaller than in the measured structure from which it began. The calculation leaves out thermal and zero-point expansion."]}, "run_times": {"this_property": ["HSE06 single point with band energies (60 atoms, 20 k-points, bands at 6 k-points): 29 s on 32 vCPUs (AMD EPYC).", "HSE06 single point with band energies (60 atoms, 6 k-points, bands at 2 k-points): 46 s on 16 vCPUs (Intel Xeon).", "HSE06+SOC single point with band energies (60 atoms, 6 k-points, bands at 2 k-points): 2.1 min on 32 vCPUs (Intel Xeon).", "Together these used 97 vCPU-minutes."]}}